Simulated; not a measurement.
{"formula": "KNa3U2Se6", "space_group": "C2/m", "property": "altermagnetism and spin splitting", "method": {"name": "r²SCAN+rVV10", "program": "dft", "known_error": "Its classing of a given order agreed with a second analysis for all 137 antiferromagnets in our tests, so it is as sure as the calculated order and structure."}, "notes": ["The values leave out spin–orbit coupling.", "The remaining notes are on the crystal's structure and ground state.", "A partly filled 5f shell has several states in r²SCAN, and a calculation can end in one that is up to 0.1 eV per atom above the lowest, with another gap and another ranking of the magnetic orders.", "The moments on uranium are the spins alone, without the orbital moment, which opposes the spin and is usually as large or larger. The real moments on uranium, and their order, may be quite different, or they may vanish.", "r²SCAN puts the filled 5f levels of uranium too high and the empty ones too low, so the real gap may be much wider than r²SCAN's.", "With spin–orbit coupling a gap in r²SCAN+rVV10 is usually too narrow, so it needn't be nearer the real one than the gap without.", "r²SCAN+rVV10 can choose the wrong magnetic order, or give one to a crystal that really has none."], "structure": {"cell": {"a": 18.143, "b": 4.253, "c": 8.599, "beta": 101.31}, "sites": [["K", "2a", 0, 0, 0], ["Na", "2c", 0, 0, 0.5], ["Na", "4i", 0.3432, 0, 0.1649], ["U", "4i", 0.3352, 0, 0.6703], ["Se", "4i", 0.1731, 0, 0.5703], ["Se", "4i", 0.1772, 0, 0.1145], ["Se", "4i", 0.4863, 0, 0.7243]], "relaxed_in": "r²SCAN+rVV10", "starting_structure": "a calculated one from the Alexandria database"}, "values": {"is_altermagnet": false, "largest_spin_moment_within_a_sphere_μB": 1.96}, "ground_state": {"method": "r²SCAN+rVV10", "program": "dft", "energy_above_hull_meV_per_atom": 50, "magnetic_order": "antiferromagnetic"}, "notes_on_the_results": {"notes": ["In the calculated order, spins are parallel out to 4.25 Å, and opposed in all of the U–U pairs at 4.37 Å. The real crystal's pattern can be another.", "It isn't an altermagnet, since an inversion takes one spin's atoms to the other's, which makes the two spins' bands the same at every k-point. None of the orders that were searched is one."]}}